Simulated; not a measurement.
{"formula": "Cu2CdGeSe4", "space_group": "I-42m", "property": "point defect", "of": {"defect": "Cd on Cu's site"}, "method": {"name": "HSE06 supercell at one k-point, with the atoms held where r²SCAN left them after a search in PBEsol, and corrected for its size", "program": "VASP 6.6.1, with our DFT code for the band gap and the permittivities, and pydefect 0.10.1 for the correction", "known_error": "This sort of defect wasn't checked systematically, but donors' levels deeper than 0.1 eV were 0.3 eV from measured ones on average, and anion vacancies' 0.5 eV."}, "notes": ["A shallow level's depth isn't the hybrid's own, since the model takes its mass and permittivity from the study in r²SCAN.", "The remaining notes are on the crystal's structure and ground state.", "r²SCAN puts Cu's and Ag's filled d levels too high, so such a compound's gap is typically 0.6 to 1.1 eV too narrow, and can close."], "caution": "Some of these results are doubtful; see the notes after them.", "values": {"host_band_gap_eV": 0.85, "stable_charges": [1, 0], "further_charges_may_be_stable": true, "transition_levels": [{"charges": "+1/0", "above_valence_band_eV": 0.85, "below_conduction_band_eV": 0.0, "kind": "shallow donor"}]}, "structure": {"cell": {"a": 5.773, "c": 11.081}, "sites": [["Cu", "4d", 0, 0.5, 0.25], ["Cd", "2a", 0, 0, 0], ["Ge", "2b", 0, 0, 0.5], ["Se", "8i", 0.2307, 0.2307, 0.3648]], "relaxed_in": "r²SCAN", "starting_structure": "a calculated one from the Materials Project"}, "ground_state": {"method": "r²SCAN", "program": "our DFT code", "energy_above_hull_meV_per_atom": 3, "magnetic_order": "none"}, "notes_on_the_results": {"notes": ["Charges from +1 to −1 were calculated, in a supercell of 48 atoms whose images lie 10.7 Å apart. There, at one mean-value k-point, away from Γ, VASP relaxed ten defect structures with PBEsol, and then, with r²SCAN, the best at each charge that the defect held. A relaxation stops, often at its first step in the second functional, once it is predicted to gain under 4 meV more in the first or 8 meV in the second, and that gain is counted. One that runs out of steps may have up to 50 meV left. The size correction (after Kumagai and Oba) uses a static permittivity of 13.2 to 13.5 by axis, from our DFT code's perturbation theory with r²SCAN. That functional gives this crystal a direct gap of only 0.16 eV, so the permittivity is a rough one, from a coarse k-mesh that avoids the points of high symmetry.", "VASP then ran HSE06 on two of the defect's structures and on the perfect cell, with the atoms held. Those are the states that were stable in r²SCAN or might become so, and the hybrid hasn't tested any other charge. The valence-band top is the perfect cell's highest level, moved by r²SCAN's step from its k-point to the true top, and the gap of 0.8 eV is HSE06's by our DFT code.", "As the Fermi level rises through the gap, the defect's charge goes from +1 to 0. (+1/0) is shallow: no deeper state of its electron was found, and a hydrogen-like model with a calculated band mass of 0.082 free-electron masses binds it by under 0.01 eV. No negative state was found to be stable in the gap.", "Counting from the valence-band top, the study from r²SCAN's energies, in the same gap, has (+1/0) shallow, under 0.01 eV from the conduction-band bottom by a hydrogen-like model.", "At a charge of +1, it has 4 Se at 2.62 Å, where Cu had 4 Se at 2.41 Å.", "At a charge of −1 the extra electrons spread widely from each of the search's usual starting structures that settled in PBEsol, whose conduction band lies too low. So four distorted starting structures were relaxed again at a k-point where that band lies 0.20 eV higher. None gave a settled structure with those electrons localised in the gap. A DX centre isn't ruled out.", "With so narrow a gap in r²SCAN the bands are far from parabolic, so the band mass is rough, and so is a shallow level's depth. Only the nearest neighbours are listed, so longer bonds may be left out.", "The remaining notes are on the crystal's structure and ground state.", "An estimate puts this formula's other structure higher. It rests on a stored DFT result in our DFT code's r²SCAN+rVV10, shifted by a fit to the scale of our DFT code's r²SCAN. Only the shift depends on a structure that a learned potential relaxed."]}, "run_times": {"this_property": ["Our DFT code, r²SCAN single point (8 atoms, 75 k-points): 8 s on 4 vCPUs (AMD EPYC).", "Our DFT code, HSE06 single point with band energies, 2 runs (8 atoms, 75 k-points): 41 s (bands at 1 k-point) and 57 s (bands at 3 k-points) on 16 vCPUs (AMD EPYC).", "Our DFT code, HSE06 single point (8 atoms, 75 k-points): 34 s on 16 vCPUs (AMD EPYC).", "Our DFT code, r²SCAN single point with band energies (8 atoms, 5×5×5 k-mesh, bands at 4 k-points): 15 s on 4 vCPUs (AMD EPYC).", "Our DFT code, r²SCAN DFPT permittivity and Born charges with their ground state (8 atoms, 75 k-points): 18 min on 4 vCPUs (AMD EPYC).", "Our DFT code, r²SCAN DFPT Γ-point phonons with their ground state (8 atoms, 75 k-points): 13 min on 16 vCPUs (AMD EPYC).", "pydefect, finite-size charge corrections, 10 runs: 2 to 3 s each on 4 vCPUs, summing to 22 s.", "Its runs, timed or not, include those on the perfect crystal, and the semilocal search for the defect's structures."]}}